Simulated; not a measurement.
{"formula": "Zr2Nb4C3Sb3", "space_group": "C2/c", "property": "Bader charges", "method": {"name": "r²SCAN, with Bader's analysis of the density", "program": "our DFT code", "known_error": "In our tests on over 100 crystals, our DFT code's and VASP's mean charges of an element differed by 0.01 e in the median, and by about 0.3 e at most, in perchlorates, where our DFT code's match a calculation with all the electrons."}, "notes": ["A Bader charge is not an oxidation state: in a salt it's usually smaller, and in an alloy it also counts how the atoms share the space.", "Our own script averages the atoms' charges, and gives any maximum of the density on a bond between two like atoms of a non-metal or metalloid to those atoms.", "Electrons between the atoms, as in an electride, count as an atom's unless the density has a maximum there.", "The values leave out spin–orbit coupling."], "structure": {"cell": {"a": 10.249, "b": 5.931, "c": 13.57, "beta": 104.55}, "sites": [["Zr", "8f", 0.0517, 0.0824, 0.9072], ["Nb", "8f", 0.1105, 0.4151, 0.0807], ["Nb", "8f", 0.2238, 0.4176, 0.4194], ["C", "4c", 0.25, 0.25, 0], ["C", "8f", 0.0833, 0.2504, 0.4999], ["Sb", "4e", 0, 0.5675, 0.25], ["Sb", "8f", 0.175, 0.092, 0.2499]], "relaxed_in": "r²SCAN", "starting_structure": "a calculated one from the Open Quantum Materials Database"}, "values": {"mean_charges_e": {"Zr": 1.67, "Nb": 1.32, "C": -1.96, "Sb": -0.91}, "mean_basin_volumes_Å3": {"Zr": 13.1, "Nb": 13.9, "C": 13.1, "Sb": 26.2}}, "ground_state": {"method": "r²SCAN", "program": "our DFT code", "energy_above_hull_meV_per_atom": 59, "magnetic_order": "none"}, "run_times": {"this_property": ["Our DFT code, r²SCAN single point with Bader charges (24 atoms, 240 k-points): 56 s on 16 vCPUs (Intel Xeon)."]}}